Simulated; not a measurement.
{"formula": "MgNbNi4", "space_group": "F-43m", "property": "Bader charges", "method": {"name": "r²SCAN, with Bader's analysis of the density", "program": "our DFT code", "known_error": "In our tests on over 100 crystals, our DFT code's and VASP's mean charges of an element differed by 0.01 e in the median, and by about 0.3 e at most, in perchlorates, where our DFT code's match a calculation with all the electrons."}, "notes": ["A Bader charge is not an oxidation state: in a salt it's usually smaller, and in an alloy it also counts how the atoms share the space.", "Our own script averages the atoms' charges, and gives any maximum of the density on a bond between two like atoms of a non-metal or metalloid to those atoms.", "Electrons between the atoms, as in an electride, count as an atom's unless the density has a maximum there."], "caution": "The crystal's structure or ground state is in some doubt; see the notes after the results.", "structure": {"cell": {"a": 6.707}, "sites": [["Mg", "4a", 0, 0, 0], ["Nb", "4c", 0.25, 0.25, 0.25], ["Ni", "16e", 0.6252, 0.6252, 0.6252]], "relaxed_in": "r²SCAN", "starting_structure": "a calculated one from the Alexandria database"}, "values": {"mean_charges_e": {"Mg": 1.58, "Nb": 1.0, "Ni": -0.65}, "mean_basin_volumes_Å3": {"Mg": 5.2, "Nb": 15.5, "Ni": 13.7}}, "ground_state": {"method": "r²SCAN", "program": "our DFT code", "energy_above_hull_meV_per_atom": 51, "magnetic_order": "ferromagnetic", "kind_of_order_is_decided_in_this_method": false}, "notes_on_the_results": {"notes": ["The remaining notes are on the crystal's structure and ground state.", "The magnetic order is undecided, since the lowest states are too close to rank with confidence. DFT often gives a metal weak moments that the real one lacks, so this one's may not be real."]}, "run_times": {"this_property": ["Our DFT code, r²SCAN single point with Bader charges (6 atoms, 11×11×11 k-mesh, spin-polarised): 91 s on 4 vCPUs (Intel Xeon)."]}}